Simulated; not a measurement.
{"formula": "Hf2MoIr", "space_group": "P4/mmm", "property": "orbital make-up of the electronic states", "method": {"name": "r²SCAN, with Löwdin's projections of the states", "program": "our DFT code", "known_error": "In our tests on 61 crystals, our DFT code and VASP agreed within 0.05 eV on a centre and 1 point on a share nine times in ten, but another choice of orbitals often changes a share by 10 to 60% of itself, and typically moves a centre by 0.1 eV, or by 0.3 for an early metal's d and 0.7 for a metal's p."}, "notes": ["Our DFT code projects the states on free atoms' orbitals, made orthogonal by Löwdin's method, and our own script averages over energy, so counts and shares are approximate.", "A shell's centre is the mean energy of the middle 80% of its filled states, over all its element's atoms, and its marks are the means around their 10% and 90% points. Its count includes its share of the bonds, so a formally empty shell has one too.", "Energies are from the Fermi level, and states are counted down to −12 eV, or −17 for Hf 5d and Mo 4d. A shell may have gaps between its marks, so its centre is a mean and needn't be a level. Weight in a distant band can pull a mark far out, and the centre too.", "Densities of states are of both spins, and are converged to about 5%, except beside narrow peaks and in dips. Those at the Fermi level are averaged over about 0.1 eV, so beside a steep edge they take in its tail.", "The rest of the states lies in shells that aren't named, such as most elements' outer s, or in no orbital, as between the atoms. Most metals' empty p shells aren't projected on, so their neighbours' counts and shares take in part of that weight.", "These states are calculated without spin–orbit coupling, which would split Hf 5d and Ir 5d."], "caution": "The crystal's structure or ground state is in some doubt; see the notes after the results.", "values": {"filled_shells": {"Hf 5d": {"electrons_per_atom": 3.0, "centre_eV": -2.41, "lower_mark_eV": -4.7, "upper_mark_eV": -0.5}, "Mo 4d": {"electrons_per_atom": 5.5, "centre_eV": -1.52, "lower_mark_eV": -3.8, "upper_mark_eV": -0.4}, "Ir 5d": {"electrons_per_atom": 7.9, "centre_eV": -3.36, "lower_mark_eV": -4.6, "upper_mark_eV": -1.8}}, "states_at_the_fermi_level_per_eV_per_atom": 0.67, "mean_states_per_eV_per_atom_in_ranges_from_the_fermi_level": {"−1.5 to 0 eV": 1.04, "−0.3 to 0 eV": 0.66, "0 to 0.3 eV": 0.61, "0 to 1.5 eV": 0.47}, "shares_at_the_fermi_level_percent": {"Mo 4d": 46, "Hf 5d": 24, "Ir 5d": 15, "the rest": 15}, "states_at_the_fermi_level_per_eV_per_atom_of_its_element": {"Hf 5d": 0.32, "Mo 4d": 1.24, "Ir 5d": 0.41}}, "structure": {"cell": {"a": 4.636, "c": 3.263}, "sites": [["Hf", "2e", 0, 0.5, 0.5], ["Mo", "1a", 0, 0, 0], ["Ir", "1c", 0.5, 0.5, 0]], "relaxed_in": "r²SCAN", "starting_structure": "a calculated one from the Open Quantum Materials Database"}, "ground_state": {"method": "r²SCAN", "program": "our DFT code", "energy_above_hull_meV_per_atom": 25, "magnetic_order": "none"}, "notes_on_the_results": {"notes": ["Within 1.5 eV of the Fermi level the density of states, per eV and atom and averaged over about 0.1 eV, is highest (1.61) at −0.50 eV. It stays above half of that from −2.33 to −0.28 eV, which reaches beyond those 1.5 eV. Within 1.5 eV of the Fermi level it is lowest (0.27) at +0.60 eV.", "The remaining notes are on the crystal's structure and ground state.", "Another structure of this formula, one from the Materials Project in space group Fm-3m, lies 13 meV per atom below the crystal."]}, "run_times": {"this_property": ["Our DFT code, r²SCAN single point with density of states (4 atoms, 704 k-points, 3,920-point k-mesh for the density of states): 32 s on 4 vCPUs (AMD EPYC)."]}}